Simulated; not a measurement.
{"step": "Si2H6* → 2 SiH3*", "covered_by": "iPr-amd*, 2 in the cell, or 1.3 a nm²", "abbreviations": {"iPr-amd": "N,N'-diisopropylacetamidinate, C8H17N2"}, "face": "NiSi(111)", "about": "Part of a network of reactions for the thermal atomic layer deposition of NiSi on itself. The slab was cut from the crystal at rev-vdW-DF2's lattice (a = 5.156, b = 3.364, c = 5.600 Å), and is 8.2 Å thick, with its lowest 57% of atoms held and Ni and Si outermost. In rev-vdW-DF2 it had the lowest surface energy, by only 1 to 3%, of 39 endings of 9 low-index faces that aren't polar, each in its smallest cell, at chemical potentials midway between those of the film's equilibria with its two neighbouring solids. In rev-vdW-DF2's tests of this slab with Cl, CO and an adatom, a finer k-mesh than the energies' moved an energy of adsorption by up to 0.01 eV (0.8%), a wider cell (where the site was the same) by 0.009 eV (0.7%), and more held layers by 0.03 eV (2.3%), where the percentages are of those energies' mean size.", "method": "Plane-wave PAW DFT in our DFT code. rev-vdW-DF2 made the structures and vibrations, from starts that learned potentials proposed, and r²SCAN+rVV10, optB88-vdW and RPBE are single points on those structures. optB88-vdW is close kin to rev-vdW-DF2, so their agreement shows little. RPBE has no dispersion, so it binds large fragments too weakly, to the slab and to each other. A star marks what is adsorbed. Energies are electronic, with no zero-point energy unless they say so. PET-MAD ran with D3 dispersion. The slab is Ni56Si64, with its lowest 68 atoms held, in a cell of 1.54 nm² by 27.5 Å, with a dipole correction. Its k-mesh is 2×2 shifted for structures and 3×3 shifted for energies, which are extrapolated from a Gaussian smearing of 0.2 eV. Each energy had a search for lower electronic states. rev-vdW-DF2's also tested for a magnet, and the other methods have spin only where it found one. In a bond or a structure the slab's atoms are marked (s) and the layer's (l), and z is from the slab's highest atom under the layer alone. Atoms count as bonded within 1.22 times the sum of their covalent radii plus 0.1 Å, and hollows of different stacking aren't told apart. Wavenumbers are with the slab held still, so by the reduced mass the stretch of a bond to one of its atoms is too low, by up to about half where that atom is much the lighter. The layer is held still too, so the stretch of a heavy atom's bond to one of its light atoms can be several times too low. The layer's copies are spectators, and whatever the equation names is added to them. Every structure has that same count, which stay whole on the slab but are arranged anew, and its energy is taken against the layer alone, as its own search arranged it, which needn't be the lowest way. What is added can squeeze the spectators into the rest of a small cell, which can cost more than on a wide face at this coverage. Only a metal atom that is added, bare or in a complex, may bond to spectators, and not if one of its ligands is their like. Any other bond to one counts as another species, and so as another step. Whether such a layer would form, or last at a process's temperature, isn't tested here. Each reactant and product is at its lowest found, in a cell of its own with the whole layer. But Si2H6* was sought by landing the free molecule, so a lower form may lie behind a barrier. A path may pass through such a form, and the values still count from the given one.", "the_layer_alone_in_rev-vdW-DF2": {"copies_by_their_bonds": {"N to 1 Ni; N to 1 Si": 2}}, "search": "The learned potential PET-MAD began 18 scans and 40 guesses with the bonds half made, tried tops in 96 further arrangements of the spectators, and refined the lowest. DFT tried 3 of its lowest paths, and a lower one may exist. Moves between sites, of the spectators too, are taken to be faster than the step.", "known_errors": ["Against 15 barriers of small molecules on Ru, Rh, Ir and NiAl, derived from measurements (three are those of functionals that match molecular beams, one of them RPBE), the mean absolute error was 0.41 eV (46% of the mean size) in rev-vdW-DF2, 0.50 (55%) in r²SCAN+rVV10, 0.35 (39%) in optB88-vdW and 0.16 (18%) in RPBE. On average rev-vdW-DF2 put the 7 from the gas 0.56 eV (77%) too low, the 5 splittings on the surface 0.29 eV (31%) too low and the 3 recombinations 0.28 eV (22%) too high. In rev-vdW-DF2, 29 differences between them of over 0.2 eV (0.87 on average) were 58% off, and 86% had the right sign. So rev-vdW-DF2 missed our pass mark (0.2 eV and 25%, with differences under 50% off and 85% right in sign). RPBE met it. Trends between faces are barely tested. No measured case had a halogen, a precursor or a large ligand, or was on Mo or a silicide.", "That check is of clean faces. Among spectators only two values were checked, water's binding among O on Ru and CO's barrier to burning among O on Rh (with 0.44 of a layer, against the measured 0.5), and the mean absolute error was 0.18 eV (20% of the mean size) in rev-vdW-DF2, 0.33 (37%) in r²SCAN+rVV10, 0.18 (21%) in optB88-vdW and 0.27 (30%) in RPBE. These are too few for a pass.", "A lower arrangement may exist. A fragment that is no step's reactant has seldom had such a start.", "Of 161 random states and tops on covered faces, a search twice as long from another seed found one lower by over 0.1 eV for 29 (18%), by 1.12 eV at most, and only a higher one for 25. It found one for 1 of the 2 that had none.", "In 14 random cases with no spin in the narrower cells, VASP's r²SCAN+rVV10 gave the saddles' heights over their two ends within 0.008 eV of this program's on average (1.0% of their mean size), and 0.04 eV at worst."], "outcome": "The top is a saddle that was converged on DFT's forces, with a negative curvature along its mode. DFT relaxations from its two sides gave the structures before and after it. Those could stop at 0.05 eV/Å, so either may be a shelf and no true minimum.", "top_above_the_reactants_eV": {"covered": {"rev-vdW-DF2": 0.56, "r²SCAN+rVV10": 0.41, "optB88-vdW": 0.86, "RPBE": 1.18, "range": "0.77 eV, 102% of their mean size (0.45 eV without RPBE)"}, "clean": {"rev-vdW-DF2": 0.53, "r²SCAN+rVV10": 0.53, "optB88-vdW": 0.59, "RPBE": 0.62}}, "top_above_the_free_molecule_eV": {"covered": {"rev-vdW-DF2": 0.11, "r²SCAN+rVV10": -0.04, "optB88-vdW": 0.28, "RPBE": 1.44, "range": "1.48 eV, 317% of their mean size (0.32 eV without RPBE)", "signs": "differ"}, "clean": {"rev-vdW-DF2": 0.08, "r²SCAN+rVV10": -0.07, "optB88-vdW": 0.28, "RPBE": 1.0}}, "top_above_the_products_eV": {"covered": {"rev-vdW-DF2": 1.73, "r²SCAN+rVV10": 1.81, "optB88-vdW": 2.0, "RPBE": 1.97, "range": "0.27 eV, 14% of their mean size (0.27 eV without RPBE)"}, "clean": {"rev-vdW-DF2": 1.94, "r²SCAN+rVV10": 2.0, "optB88-vdW": 2.19, "RPBE": 2.18}}, "reaction_energy_eV": {"covered": {"rev-vdW-DF2": -1.17, "r²SCAN+rVV10": -1.4, "optB88-vdW": -1.14, "RPBE": -0.79, "range": "0.61 eV, 54% of their mean size (0.26 eV without RPBE)", "signs": "agree"}, "clean": {"rev-vdW-DF2": -1.41, "r²SCAN+rVV10": -1.47, "optB88-vdW": -1.6, "RPBE": -1.56}}, "rise_of_the_top_from_the_clean_face_eV": {"rev-vdW-DF2": 0.03, "r²SCAN+rVV10": 0.03, "optB88-vdW": -0.01, "RPBE": 0.43, "range": "0.44 eV, 352% of their mean size (0.04 eV without RPBE)", "signs": "too near zero to tell"}, "rates": {"about": "By transition-state theory, at kT/h over the highest in free energy of the top and the two sides, with no tunnelling, diffusion or count of equivalent paths. Where two fragments meet, a constant is per site, and is to be multiplied by both coverages. The adsorbate's atoms vibrate harmonically on a rigid slab, with imaginary modes and those under 50 cm⁻¹ raised to that, which understates the entropy of what is loosely bound. They leave out the layer's own vibrations and the entropy of its arrangements.", "°C": [200, 300, 400], "forward": {"rev-vdW-DF2_zero_point_change_to_the_top_eV": -0.07, "rev-vdW-DF2_prefactor_over_the_top_at_300_°C_per_s": "3.3e+10", "log10_rate_constant_per_s": {"rev-vdW-DF2": [5.4, 6.3, 6.9], "r²SCAN+rVV10": [7.0, 7.6, 8.0], "optB88-vdW": [2.1, 3.6, 4.6], "RPBE": [-1.2, 0.8, 2.2], "range": [8.2, 6.8, 5.8], "range_without_RPBE": [4.9, 4.0, 3.4]}}, "backward": {"rev-vdW-DF2_zero_point_change_to_the_top_eV": -0.08, "rev-vdW-DF2_prefactor_over_the_top_at_300_°C_per_s": "7.7e+11", "log10_rate_constant_per_s": {"rev-vdW-DF2": [-5.6, -2.6, -0.4], "r²SCAN+rVV10": [-6.5, -3.3, -1.1], "optB88-vdW": [-8.5, -5.0, -2.5], "RPBE": [-8.3, -4.7, -2.3], "range": [2.9, 2.4, 2.1], "range_without_RPBE": [2.9, 2.4, 2.1]}}, "from_the_gas": {"about": "Of an ideal gas that is trapped at every collision, and then either leaves or takes this step, on 15 sites a nm². It assumes a free way to where the path begins, which may be a ready hole in the layer, so the real chance may be orders of magnitude lower.", "collisions_per_site_and_s_at_10_Pa": [10000.0, 9300.0, 8600.0], "log10_chance_per_collision_if_the_way_in_is_free": {"rev-vdW-DF2": [-5.6, -5.4, -5.2], "r²SCAN+rVV10": [-4.1, -4.1, -4.1], "optB88-vdW": [-7.4, -6.9, -6.5], "RPBE": [-19.7, -17.1, -15.1], "range": [15.6, 13.0, 11.0], "range_without_RPBE": [3.3, 2.8, 2.4]}}}, "in_rev-vdW-DF2": {"apart": {"Si2H6*": "it lies clear of the slab", "SiH3*": "Si to 1 Si"}, "along_the_path": {"before": {"eV_against_the_top_on_the_structures_mesh": -0.39, "parting_Si1–Si5_Å": 2.36, "bonded": "Si to 2 Ni and 1 Si; H to 1 Ni (×2)"}, "top": {"eV_against_the_top_on_the_structures_mesh": 0.0, "parting_Si1–Si5_Å": 2.58, "bonded": "Si to 2 Ni and 2 Si; H to 1 Ni (×2); Si to 1 Si"}, "after": {"eV_against_the_top_on_the_structures_mesh": -0.15, "parting_Si1–Si5_Å": 3.23, "bonded": "Si to 2 Ni and 1 Si; H to 1 Ni (×2); Si to 1 Si"}}, "at_the_top": {"bonds_to_the_slab_Å": {"Si1–Ni(s)": [2.34, 2.41], "Si1–Si(s)": [2.75, 2.79], "H3–Ni(s)": [1.6], "H4–Ni(s)": [1.66], "Si5–Si(s)": [2.57]}, "own_bonds_Å": {"Si1–H2": 1.52, "Si1–H3": 1.68, "Si1–H4": 1.64, "Si1–Si5": 2.58, "Si5–H6": 1.53, "Si5–H7": 1.5, "Si5–H8": 1.51}, "bader_charge_e": -0.22, "bader_charges_e": {"Si1": 1.44, "H2": -0.63, "H3": -0.43, "H4": -0.48, "Si5": 1.83, "H6": -0.63, "H7": -0.66, "H8": -0.65}, "work_function_eV": {"the_layer_alone": 3.34, "with_it": 3.5}, "wavenumbers_cm-1": "117i 107 125 191 199 217 266 405 472 484 514 556 760 830 872 938 1066 1107 1407 1453 1878 1972 2056 2106", "to_the_nearest_spectators_Å": ["H2–H(l) 2.49", "Si1–H(l) 2.92"], "structure_Å": "Si1 0.00 0.00 1.64; H2 0.53 -1.24 2.34; H3 -1.45 -0.66 1.09; H4 1.39 0.85 1.46; Si5 -1.46 2.02 2.31; H6 -2.38 3.20 1.97; H7 -0.52 2.59 3.33; H8 -2.42 1.12 3.03; Ni(s) -1.05 -0.57 -0.45; Si(s) 0.95 -1.67 -0.38; Si(s) -0.77 1.93 -0.16; Ni(s) 1.30 0.67 -0.19; H(l) -0.67 -3.32 3.00; H(l) 2.58 -0.78 2.76"}}, "notes": ["Si2H6* is bound differently on the clean face (Si to 2 Ni and 1 Si; H to 1 Ni (×2)), so the two faces' values are of unlike states.", "Some of the clean face's values are from a cell of another width.", "In RPBE the reactant lies above the free molecule at this structure, so barriers and rates from that state mean little there."], "doubts": ["The barrier to getting through the layer from the gas has no estimate here, and may be what limits this step.", "Some of these results are doubtful; see the notes after them."], "notes_on_the_results": {"doubts": ["In rev-vdW-DF2 1 of 5 starts of Si2H6* didn't stay as they were. The lowest of those became SiH3SiH2* + H*, 0.69 eV below the given state, which may be short-lived.", "In rev-vdW-DF2 3 of 5 starts of Si2H6* on the clean face didn't stay as they were. The lowest of those became SiH3SiH2* + H*, 0.91 eV below the given state, which may be short-lived."]}, "run_times": ["a search for a fragment's layers with the learned potential PET-MAD (228 atoms): 4,192 s on 16 vCPUs (AMD EPYC).", "anneals by molecular dynamics, and relaxations with a learned potential, and not DFT (174 atoms): 88 s on one shared H100.", "relaxations with a learned potential, and not DFT (174 atoms): 2 s on one shared H100.", "rev-vdW-DF2 relaxation of a slab in our DFT code, 4 runs (174 atoms): 318 to 653 s each on 16 vCPUs (AMD EPYC).", "rev-vdW-DF2 single point on a slab in our DFT code, with a search for lower electronic states, 3 runs (174 to 182 atoms): 90 to 1,047 s each on 16 vCPUs (AMD EPYC).", "a search for a fragment's poses with the learned potential PET-MAD (128 atoms): 842 s on 16 vCPUs (Intel Xeon).", "a search for a step's saddles with the learned potential PET-MAD, 2 runs (128 to 182 atoms): 5,009 to 6,185 s each on 16 vCPUs (AMD EPYC, Intel Xeon).", "a search for a fragment's poses among spectators with the learned potential PET-MAD (182 atoms): 2,469 s on 16 vCPUs (AMD EPYC).", "rev-vdW-DF2 search for a saddle and its ends in our DFT code, with the learned potential PET-MAD choosing the steps (182 atoms): 9,283 s on 16 vCPUs (Intel Xeon).", "r²SCAN+rVV10 single point on a slab in our DFT code, with a search for lower electronic states, 2 runs (174 to 182 atoms): 541 to 652 s each on 16 vCPUs (AMD EPYC, Intel Xeon).", "optB88-vdW single point on a slab in our DFT code, with a search for lower electronic states, 2 runs (174 to 182 atoms): 154 to 246 s each on 16 vCPUs (AMD EPYC, Intel Xeon).", "RPBE single point on a slab in our DFT code, with a search for lower electronic states, 2 runs (174 to 182 atoms): 86 to 115 s each on 16 vCPUs (AMD EPYC).", "rev-vdW-DF2 force constants of an adsorbate by finite differences in our DFT code, 2 runs (182 atoms): 870 to 944 s each on 16 vCPUs (AMD EPYC, Intel Xeon)."]}